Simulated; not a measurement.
{"formula": "Ba2SnS4", "space_group": "Pna2_1", "property": "electric field gradients and quadrupole couplings", "method": {"name": "r²SCAN+rVV10", "program": "dft", "known_error": "In our tests on 74 crystals, 83 quadrupole couplings of various elements lay typically 10% from the measured ones, and within 25% four times in five, though small ones can be far off."}, "notes": ["The gradients are for atoms at rest. Vzz is the tensor's principal value of largest size. A coupling is the size of eQVzz/h, for the isotope's tabulated quadrupole moment Q (Stone, IAEA, INDC(NDS)-0833, 2021). A site's number counts its element's sites in the structure's order.", "Spin–orbit coupling is left out, which can move the gradients at and beside Sn. In our tests it moved some heavy elements' by next to nothing, and Bi's in Bi₂Se₃ by over half.", "The remaining notes are on the crystal's structure and ground state.", "A real form can lie above another if it is made at high pressure or temperature. DFT can also misrank two forms, as r²SCAN puts rutile above anatase, and hcp Co above bcc.", "The gap in r²SCAN+rVV10 is typically 20 to 30% too narrow, by our tests."], "caution": "Some of these results are doubtful; see the notes after them.", "structure": {"cell": {"a": 17.811, "b": 7.398, "c": 12.62}, "sites": [["Ba", "4a", 0.0567, 0.2283, 0], ["Ba", "4a", 0.1264, 0.1959, 0.385], ["Ba", "4a", 0.1257, 0.7186, 0.7639], ["Ba", "4a", 0.1885, 0.6987, 0.1512], ["Sn", "4a", 0.0237, 0.2737, 0.6545], ["Sn", "4a", 0.2321, 0.7139, 0.4932], ["S", "4a", 0.0048, 0.0388, 0.7776], ["S", "4a", 0.0378, 0.4603, 0.2226], ["S", "4a", 0.0439, 0.7907, 0.9948], ["S", "4a", 0.1125, 0.8398, 0.5276], ["S", "4a", 0.149, 0.3557, 0.6169], ["S", "4a", 0.1985, 0.1392, 0.1515], ["S", "4a", 0.2022, 0.4828, 0.9366], ["S", "4a", 0.2482, 0.9974, 0.8571]], "relaxed_in": "r²SCAN+rVV10", "starting_structure": "a measured one from the Crystallography Open Database"}, "values": {"sites": {"Ba1": {"Vzz_1e21_V_per_m2": -10.5, "asymmetry": 0.54, "isotope": "137Ba", "quadrupole_coupling_size_MHz": 59.7, "highest_NQR_line_MHz": 31.2}, "Ba2": {"Vzz_1e21_V_per_m2": 7.9, "asymmetry": 0.56, "isotope": "137Ba", "quadrupole_coupling_size_MHz": 45.1, "highest_NQR_line_MHz": 23.7}, "Ba3": {"Vzz_1e21_V_per_m2": 5.8, "asymmetry": 0.89, "isotope": "137Ba", "quadrupole_coupling_size_MHz": 33.1, "highest_NQR_line_MHz": 18.6}, "Ba4": {"Vzz_1e21_V_per_m2": 7.82, "asymmetry": 0.51, "isotope": "137Ba", "quadrupole_coupling_size_MHz": 44.6, "highest_NQR_line_MHz": 23.3}, "Sn1": {"Vzz_1e21_V_per_m2": -5.85, "asymmetry": 0.82}, "Sn2": {"Vzz_1e21_V_per_m2": -6.75, "asymmetry": 0.82}, "S1": {"Vzz_1e21_V_per_m2": 13.2, "asymmetry": 0.13, "Vzz_axis": "towards a neighbouring Sn", "isotope": "33S", "quadrupole_coupling_size_MHz": 22.2, "highest_NQR_line_MHz": 11.1}, "S2": {"Vzz_1e21_V_per_m2": 11.4, "asymmetry": 0.08, "Vzz_axis": "towards a neighbouring Sn", "isotope": "33S", "quadrupole_coupling_size_MHz": 19.1, "highest_NQR_line_MHz": 9.55}, "S3": {"Vzz_1e21_V_per_m2": 11.8, "asymmetry": 0.1, "Vzz_axis": "towards a neighbouring Sn", "isotope": "33S", "quadrupole_coupling_size_MHz": 19.9, "highest_NQR_line_MHz": 9.94}, "S4": {"Vzz_1e21_V_per_m2": 14.8, "asymmetry": 0.12, "Vzz_axis": "towards a neighbouring Sn", "isotope": "33S", "quadrupole_coupling_size_MHz": 24.9, "highest_NQR_line_MHz": 12.5}, "S5": {"Vzz_1e21_V_per_m2": 14.3, "asymmetry": 0.1, "Vzz_axis": "towards a neighbouring Sn", "isotope": "33S", "quadrupole_coupling_size_MHz": 24.0, "highest_NQR_line_MHz": 12.0}, "S6": {"Vzz_1e21_V_per_m2": 13.1, "asymmetry": 0.19, "Vzz_axis": "towards a neighbouring Sn", "isotope": "33S", "quadrupole_coupling_size_MHz": 22.1, "highest_NQR_line_MHz": 11.1}, "S7": {"Vzz_1e21_V_per_m2": 10.5, "asymmetry": 0.18, "Vzz_axis": "towards a neighbouring Sn", "isotope": "33S", "quadrupole_coupling_size_MHz": 17.6, "highest_NQR_line_MHz": 8.87}, "S8": {"Vzz_1e21_V_per_m2": 14.4, "asymmetry": 0.13, "Vzz_axis": "towards a neighbouring Sn", "isotope": "33S", "quadrupole_coupling_size_MHz": 24.2, "highest_NQR_line_MHz": 12.1}}}, "ground_state": {"method": "r²SCAN+rVV10", "program": "dft", "energy_above_hull_meV_per_atom": 14, "magnetic_order": "none"}, "notes_on_the_results": {"notes": ["By Löwdin's projections, S4's p orbital along the axis of Vzz holds 1.33 electrons, and the two across it 1.71 each on average; S5's p orbital along the axis of Vzz holds 1.33 electrons, and the two across it 1.71 each on average; S8's p orbital along the axis of Vzz holds 1.33 electrons, and the two across it 1.71 each on average. These counts move charge from anions to cations, so they compare only between sites with like neighbours, and to about 0.03 electron. In our tests such counts followed large changes of a gradient, but not always those of about 10%.", "Where the asymmetry is near 1, Vzz's sign and axis say little.", "The remaining notes are on the crystal's structure and ground state.", "The crystal lies 14 meV per atom above another structure of this formula, one from the Materials Project in space group P2_1/c."]}, "run_times": {"this_property": ["r²SCAN+rVV10 single point with electric field gradients (56 atoms, 45 k-points): 79 s on 16 vCPUs (AMD EPYC).", "r²SCAN+rVV10 single point (56 atoms, 45 k-points): 2.5 min on 16 vCPUs (AMD EPYC).", "Together these used 61 vCPU-minutes."]}}